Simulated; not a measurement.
{"formula": "Zr3Ni6Zn2", "space_group": "Im-3m", "property": "plasma frequency and Fermi velocity", "method": {"name": "r²SCAN", "program": "The DFT code and BoltzTraP2 26.3.1", "known_error": "In our tests on 28 metals, its plasma frequencies missed the measured ones by 13% in the median and were mostly too high, most of all in the magnets Fe and FeSn, at 1.7 and 2.6 times the measured."}, "notes": ["BoltzTraP2 interpolated the bands from 84 irreducible k-points. The sums over the Fermi surface are at 300 K, without spin–orbit coupling. The plasma frequency is Drude's, unscreened. All electrons are taken to have one mean free path λ, which isn't calculated. Correlations that make electrons heavier are left out."], "values": {"plasma_frequency_eV": 2.26, "rms_fermi_velocity_1e5_m_per_s": 2.17, "resistivity_times_mean_free_path_1e-16_ohm_m2": 22.4}, "structure": {"cell": {"a": 8.518}, "sites": [["Zr", "12e", 0.2815, 0, 0], ["Ni", "24h", 0, 0.3451, 0.3451], ["Zn", "8c", 0.25, 0.25, 0.25]], "relaxed_in": "r²SCAN", "starting_structure": "a calculated one from the Alexandria database"}, "ground_state": {"method": "r²SCAN", "program": "dft", "energy_above_hull_meV_per_atom": 13, "magnetic_order": "none"}, "notes_on_the_results": {"notes": ["On their own k-mesh, these sums have 0.58 states per eV and atom at the Fermi level."]}, "run_times": {"this_property": ["r²SCAN single point with band energies, 5 runs (22 atoms, 6×6×6 k-mesh): from 11 s (bands at 20 k-points) to 2.1 min (bands at 320 k-points) on 16 vCPUs (Intel Xeon), summing to 4.8 min.", "BoltzTraP2, band interpolation and Boltzmann transport, 3 runs (22 atoms, 15 bands): from 4 s (20 irreducible k-points) to 7 s (84 irreducible k-points) on 4 vCPUs (AMD EPYC), summing to 15 s.", "Together these used 79 vCPU-minutes."]}}